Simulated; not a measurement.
{"formula": "Cu2GeS3", "space_group": "Imm2", "property": "point defect", "of": {"defect": "Sb on Ge's site"}, "method": {"name": "HSE06 supercell at one k-point, with the atoms held where r²SCAN left them after a search in PBEsol, and corrected for its size", "program": "VASP 6.6.1, with our DFT code for the band gap and the permittivities, our DFT code for the step to the valence-band top, and pydefect 0.10.1 for the correction", "known_error": "Twenty donors' levels were 0.13 eV from measured ones on average, but the eight deeper than 0.1 eV were 0.3 off and the worst 1.2; those tests had no host whose gap r²SCAN closes. Any check of this hybrid's levels against measurement, here or in the notes, used r²SCAN's step from the supercell's highest filled level to the valence-band top. None was repeated with the hybrid's own step, which is used here. That step is calculated in our DFT code, and is taken to be the same in VASP."}, "notes": ["Charges from +1 to −1 were calculated, in a supercell of 54 atoms whose images lie 11.1 Å apart. There, at one mean-value k-point, away from Γ, VASP relaxed eleven defect structures with PBEsol, and then, with r²SCAN, the best at each charge that the defect held. A relaxation stops, often at its first step in the second functional, once it is predicted to gain under 4 meV more in the first or 8 meV in the second, and that gain is counted. One that runs out of steps may have up to 50 meV left. The size correction (after Kumagai and Oba) uses a static permittivity of 9.1 to 12.6 by axis, from our DFT code's perturbation theory with r²SCAN. That functional gives this crystal next to no gap, so the permittivity is a rough one, from a coarse k-mesh that avoids the points of high symmetry, and with the response to a field in HSE06.", "Only the nearest neighbours are listed, so longer bonds may be left out.", "The remaining notes are on the crystal's structure and ground state.", "r²SCAN puts Cu's and Ag's filled d levels too high, so such a compound's gap is typically 0.6 to 1.1 eV too narrow, and can close."], "caution": "Some of these results are doubtful; see the notes after them.", "structure": {"cell": {"a": 3.748, "b": 11.105, "c": 5.277}, "sites": [["Cu", "4d", 0, 0.3334, 0], ["Ge", "2a", 0, 0, 0.0304], ["S", "2b", 0, 0.5, 0.2591], ["S", "4d", 0, 0.1678, 0.2562]], "relaxed_in": "r²SCAN", "starting_structure": "a calculated one from the Materials Project"}, "values": {"host_band_gap_eV": 0.65, "stable_charges": [0, -1], "transition_levels": [{"charges": "0/-1", "above_valence_band_eV": null, "below_conduction_band_eV": null}]}, "ground_state": {"method": "r²SCAN", "program": "our DFT code", "energy_above_hull_meV_per_atom": 11, "magnetic_order": "none"}, "notes_on_the_results": {"notes": ["VASP then ran HSE06 on three of the defect's structures and on the perfect cell, with the atoms held. Those are the states that were stable in r²SCAN or might become so, and the hybrid hasn't tested any other charge. The valence-band top is the perfect cell's highest level, moved by HSE06's own step from its k-point to the true top, and the gap of 0.6 eV is HSE06's by our DFT code. The step from the perfect cell's highest filled level to the valence-band top is 0.29 eV, by two HSE06 runs in our DFT code on r²SCAN's structures: the perfect supercell at its one k-point, and the crystal's own cell on a k-mesh. Having only one k-point shifts that level, usually downwards through the exact exchange, and counting the step from it cancels that error.", "A carrier that is widely spread in r²SCAN isn't shown to be localised in the hybrid. In so small a cell its exchange with itself and the size correction then make its level too deep, so that isn't settled. In our tests such acceptors came out 0.15 to 0.35 eV deeper than measured.", "As the Fermi level rises through the gap, the defect's charge goes from 0 to −1. (0/−1) isn't settled, and came out 0.17 eV above the valence-band top and 0.47 eV below the conduction-band bottom. No positive state was found to be stable in the gap (though the crossing (+1/0) lies only 0.18 eV inside the valence band).", "Counting from the valence-band top, the study from r²SCAN's energies, in the same gap, has (0/−1) shallow, about 0.037 eV from the valence-band top by a hydrogen-like model. Not all of that study's levels are settled.", "At a charge of 0, with one unpaired electron and 56% of the atoms' spin on four S, one Sb and three Cu, it has 4 S at 2.45 to 2.66 Å, where Ge had 4 S at 2.21 to 2.36 Å, and lies 0.5 Å off the site. At a charge of −1, it has 4 S at 2.48 to 2.67 Å, where Ge had 4 S at 2.21 to 2.36 Å, and lies 0.5 Å off the site.", "At a charge of +1, HSE06 leaves a force of 0.7 eV/Å, net of any in the perfect cell, on an atom of a localised state that misses being stable by 0.18 eV, so that state might gain up to some tenths of an eV by relaxing.", "Another form of this crystal is 2 meV per atom lower, so this one may be unstable to a distortion that this supercell can't hold."]}, "run_times": {"this_property": ["Our DFT code, r²SCAN single point (6 atoms, 72 k-points): 6 s on 4 vCPUs (AMD EPYC).", "Our DFT code, HSE06 single point with band energies, 2 runs (6 atoms, 135 k-points): 45 s (bands at 2 k-points) and 61 s (bands at 4 k-points) on 16 vCPUs (AMD EPYC).", "Our DFT code, HSE06 single point (6 atoms, 135 k-points): 24 s on 16 vCPUs (AMD EPYC).", "Our DFT code, r²SCAN single point with band energies (6 atoms, 243 k-points, bands at 4 k-points): 8 s on 4 vCPUs (AMD EPYC).", "Our DFT code, r²SCAN DFPT permittivity and Born charges with their ground state, stopped by an error (6 atoms, 72 k-points): 67 s on 16 vCPUs (AMD EPYC).", "Our DFT code, HSE06 DFPT permittivity and Born charges with their ground state (6 atoms, 72 k-points): 11 min on 16 vCPUs (AMD EPYC).", "Our DFT code, r²SCAN DFPT Γ-point phonons with their ground state (6 atoms, 72 k-points): 5.8 min on 4 vCPUs (AMD EPYC).", "pydefect, finite-size charge corrections, 12 runs: 2 to 3 s each on 4 vCPUs, summing to 25 s.", "Our DFT code, HSE06 single point of the perfect supercell for the step to the valence-band top (54 atoms, 1 k-point): 43 s on 16 vCPUs (Intel Xeon).", "Our DFT code, HSE06 single point with band edges for the step to the valence-band top (6 atoms, 210 k-points): 48 s on 16 vCPUs (Intel Xeon).", "Its runs, timed or not, include those on the perfect crystal, and the semilocal search for the defect's structures."]}}